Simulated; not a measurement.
{"formula": "V2O4F", "space_group": "Cc", "property": "refractive index and optical absorption", "method": {"name": "r²SCAN+U by independent particles, moved to HSE06's gap, without excitons, local fields, phonons or spin–orbit coupling", "program": "dft", "known_error": "We have no test on magnets, and in our tests on 54 other crystals with direct gaps over 1.2 eV, it missed the refractive index measured below the gap by 3% on average."}, "notes": ["The onsets share the error of HSE06's gap. In our tests on seven magnetic oxides of Ti or V, HSE06's gap was 0.9 to 2.2 eV wider than the measured one.", "The remaining notes are on the crystal's structure and ground state.", "r²SCAN+U can choose the wrong magnetic order, or give one to a crystal that really has none.", "A U can give moments to a compound with one d electron that really has none, as it does the metal SrVO₃, and VO₂, whose ions really pair."], "caution": "Some of these results are doubtful; see the notes after them.", "structure": {"cell": {"a": 6.966, "b": 8.7, "c": 7.202, "beta": 114.46}, "sites": [["V", "4a", 0, 0.0245, 0], ["V", "4a", 0.004, 0.3373, 0.728], ["O", "4a", 0.0051, 0.0544, 0.2252], ["O", "4a", 0.2085, 0.4473, 0.8687], ["O", "4a", 0.3005, 0.0581, 0.0699], ["O", "4a", 0.4285, 0.2789, 0.3713], ["F", "4a", 0.0853, 0.2072, 0.5765]], "relaxed_in": "r²SCAN+U (U = 1 eV on V)", "starting_structure": "a calculated one from the Alexandria database"}, "values": {"refractive_index_at_long_wavelengths": 2.03, "electronic_permittivity": 4.12, "refractive_index_at_589_nm": 2.12, "refractive_index_at_589_nm_by_polarisation": {"nearly perpendicular to the ac plane": 2.02, "at 27° from a": 2.09, "at 51° from c": 2.25}, "birefringence_at_long_wavelengths": 0.208, "birefringence_at_589_nm": 0.229, "abbe_number": 13, "onset_of_direct_absorption_at_1_per_μm_eV": 2.89, "onset_above_band_gap_eV": 0.11, "onset_of_direct_absorption_at_10_per_μm_eV": 4.32, "direct_absorption_at_589_nm_per_μm": 0, "efficiency_of_an_ideal_solar_cell_0.5_μm_thick_by_direct_absorption_percent": 5.7}, "ground_state": {"method": "r²SCAN+U", "program": "dft", "energy_above_hull_meV_per_atom": 61, "magnetic_order": "antiferromagnetic"}, "notes_on_the_results": {"notes": ["Every transition is moved up by 1.45 eV, which makes the least direct gap 2.85 eV, as in HSE06. The band gap in HSE06 is 2.78 eV, and without phonons nothing is absorbed between the two.", "The transition across r²SCAN+U's least direct gap is forbidden or nearly so: its Kane energy 2|p|²/m is under 0.01 eV. The first transition at that point whose mean Kane energy is 1 eV or more lies 2.76 eV higher.", "Some polarisation reaches 1 per μm at 2.86 eV, and at 3.26 eV all of them do, a spread of 0.40 eV. The first polarisation lies at 18° from b and the last at 8° from c, 77° apart.", "Up to 10 eV, the mean ε₂, smoothed, has peaks of 1.1 at 3.5 eV and 6.2 at 5.7 eV.", "Sunlight (AM1.5G) offers 3.3 mA/cm² above the band gap of 2.78 eV, of which a film 500 nm thick on a mirror, with no reflection at its front, absorbs 2.5 by direct transitions. With only the radiative loss of a perfect absorber with that gap, a film's efficiency would be 5.7%. That is as uncertain as the absorption near the edge.", "The shift exceeds the gap that it corrects, so the strength of the absorption near the edge is uncertain. Where that absorption is strong, the index is uncertain too, even at long wavelengths. In a magnet one shift for all transitions is crude, and those within an ion's own shell, which colour many such crystals, are missing."]}, "run_times": {"this_property": ["HSE06 single point with band energies (28 atoms, 24 k-points, bands at 6 k-points, spin-polarised): 2.9 min on 16 vCPUs (AMD EPYC).", "r²SCAN+U single point with independent-particle optics, 2 runs (28 atoms, 120 k-points, spin-polarised): 3.8 min (1 k-point for the optics, 76 empty bands) and 35 min (125 empty bands) on 16 vCPUs (AMD EPYC).", "Together these used 11 vCPU-hours."]}}